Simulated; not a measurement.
{"formula": "Sr2Pt4Al5", "space_group": "Fmmm", "property": "electric field gradients and quadrupole couplings", "method": {"name": "r²SCAN", "program": "dft", "known_error": "These runs use's own PAW data, which differ from the ground state's."}, "notes": ["The gradients are for atoms at rest. Vzz is the tensor's principal value of largest size. A coupling is the size of eQVzz/h, for the isotope's tabulated quadrupole moment Q (Stone, IAEA, INDC(NDS)-0833, 2021). A site's number counts its element's sites in the structure's order.", "Spin–orbit coupling is left out, which can move the gradients at and beside Pt. In our tests it moved some heavy elements' by next to nothing, and Bi's in Bi₂Se₃ by over half.", "We haven't compared a gradient at Pt with measurement, so the known error doesn't cover it."], "caution": "Some of these results are doubtful; see the notes after them.", "values": {"sites": {"Sr": {"Vzz_1e21_V_per_m2": -4.11, "asymmetry": 0.5, "isotope": "87Sr", "quadrupole_coupling_size_MHz": 30.3, "highest_NQR_line_MHz": 4.95}, "Pt": {"Vzz_1e21_V_per_m2": -10.2, "asymmetry": 0.57, "Vzz_axis": "at 21° to its shortest bond (to Al)"}, "Al1": {"Vzz_1e21_V_per_m2": 4.89, "asymmetry": 0.02, "isotope": "27Al", "quadrupole_coupling_size_MHz": 17.3, "highest_NQR_line_MHz": 5.2}, "Al2": {"Vzz_1e21_V_per_m2": 4.57, "asymmetry": 0.4, "isotope": "27Al", "quadrupole_coupling_size_MHz": 16.2, "highest_NQR_line_MHz": 4.72}, "Al3": {"Vzz_1e21_V_per_m2": -0.67, "asymmetry": 0.54, "isotope": "27Al", "quadrupole_coupling_size_MHz": 2.39, "highest_NQR_line_MHz": 0.682}}}, "structure": {"cell": {"a": 5.87, "b": 11.752, "c": 13.312}, "sites": [["Sr", "8i", 0, 0, 0.3414], ["Pt", "16m", 0, 0.1491, 0.1251], ["Al", "4a", 0, 0, 0], ["Al", "8e", 0.25, 0.25, 0], ["Al", "8f", 0.25, 0.25, 0.25]], "relaxed_in": "r²SCAN", "starting_structure": "a calculated one from the Alexandria database"}, "ground_state": {"method": "r²SCAN", "program": "dft", "energy_above_hull_meV_per_atom": 91, "magnetic_order": "none"}, "notes_on_the_results": {"notes": ["By Löwdin's projections in the DFT code, Pt's d orbitals hold 9.10 electrons, and dxy + dx²−y² − (dxz + dyz)/2 − dz² is +0.06, with z along the axis of Vzz. These counts move charge from anions to cations, so they compare only between sites with like neighbours, and to about 0.03 electron. A positive imbalance makes Vzz more positive, but uneven p orbitals, which aren't counted, often outweigh it.", "The gradient at Pt is what is left of large parts that cancel.", "At Sr, Al1, Al2 and Al3, a coarser mesh of k-points may change the gradient by up to a quarter, or by 0.04 × 10²¹ V/m² where it is small."]}, "run_times": {"this_property": ["r²SCAN single point with electric field gradients (11 atoms, 864 k-points): 47 s on 4 vCPUs (Intel Xeon).", "r²SCAN single point with electric field gradients on a coarser k-mesh as a check (11 atoms, 480 k-points): 66 s on 4 vCPUs (Intel Xeon).", "r²SCAN single point (11 atoms, 480 k-points): 14 s on 16 vCPUs (Intel Xeon).", "Together these used 11 vCPU-minutes."]}}